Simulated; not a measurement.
{"formula": "CaZr(SO4)3", "space_group": "R3c", "property": "elastic stiffness", "method": {"name": "r²SCAN, from the stresses under strains of about 1% with the atoms relaxed, at 0 K", "program": "dft", "known_error": "In our tests of r²SCAN on semiconductors and insulators without moments, the bulk modulus was typically 6% from the measured one (167 crystals), and the shear modulus 4%, mostly too high (57)."}, "notes": ["The constants are the independent ones, in Voigt's notation, with x along a and y in the plane of a and b.", "The first three moduli are a polycrystal's, as Hill's means of Reuss's and Voigt's bounds, and they give the sound speeds and the Debye temperature. The hydrostatic bulk modulus is a single crystal's, in the limit of zero pressure. The minimum conductivity is Cahill's estimate of what vibrations alone would carry in the same solid fully disordered, at high temperature, and isn't the crystal's.", "An elastically stable crystal can still have unstable vibrations.", "The remaining notes are on the crystal's structure and ground state.", "The gap in r²SCAN is typically 20 to 30% too narrow, by our tests."], "caution": "Some of these results are doubtful; see the notes after them.", "values": {"bulk_modulus_GPa": 71.7, "shear_modulus_GPa": 18.7, "young_modulus_GPa": 51.7, "poisson_ratio": 0.38, "elastically_stable": true, "elastic_constants_GPa": {"C11": 98.8, "C12": 50.3, "C13": 69.1, "C33": 73.1, "C44": 43.0, "C14": -17.2}, "density_g_per_cm3": 2.53, "hydrostatic_bulk_modulus_GPa": 71.4, "bulk_modulus_bounds_GPa": [71.4, 72.0], "shear_modulus_bounds_GPa": [9.9, 27.5], "universal_anisotropy_index": 8.9, "bulk_over_shear_modulus": 3.83, "young_moduli_along_x_y_z_GPa": [24.1, 24.1, 9.1], "linear_compressibilities_along_x_y_z_per_TPa": [2.96, 2.96, 8.08], "longitudinal_sound_speed_km_per_s": 6.19, "transverse_sound_speed_km_per_s": 2.72, "mean_sound_speed_km_per_s": 3.07, "debye_temperature_K": 361, "minimum_lattice_thermal_conductivity_W_per_m_K": 1.0}, "structure": {"cell": {"a": 8.993, "c": 23.618}, "sites": [["Ca", "6a", 0, 0, -0.0044], ["Zr", "6a", 0, 0, 0.2075], ["S", "18b", 0.0682, 0.3731, 0.2728], ["O", "18b", 0.0283, 0.2073, 0.5582], ["O", "18b", 0.0747, 0.2132, 0.2585], ["O", "18b", 0.0958, 0.4373, 0.6237], ["O", "18b", 0.1906, 0.4527, 0.3218]], "relaxed_in": "r²SCAN", "starting_structure": "a calculated one from the Materials Project"}, "ground_state": {"method": "r²SCAN", "program": "dft", "energy_above_hull_meV_per_atom": 2, "magnetic_order": "none"}, "notes_on_the_results": {"notes": ["The crystal is so anisotropic that its polycrystal's shear modulus, and what follows from that, is only a rough guide."]}, "run_times": {"this_property": ["r²SCAN relaxation in a fixed cell for the elastic constants, 5 runs (34 atoms, 50 k-points): from 25 s (4 steps) to 78 s (8 steps) on 16 vCPUs (AMD EPYC), summing to 4.8 min."]}}